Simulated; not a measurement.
{"formula": "Sr3Pd2Au9", "space_group": "Immm", "property": "Mössbauer parameters", "of": {"nucleus": "197Au"}, "method": {"name": "r²SCAN", "program": "dft", "known_error": "Those of linear gold(I) were 11 to 38% too small, and those of square-planar gold(III) up to 1.9 mm/s off, most of all where the measured one is near zero."}, "notes": ["Spin–orbit coupling is left out, which can move the gradients at and beside Au. In our tests it moved some heavy elements' by next to nothing, and Bi's in Bi₂Se₃ by over half.", "Where the asymmetry is near 1, the signs and Vzz's axis say little.", "The line was fitted to shifts from −1.47 to +2.45 mm/s, so one outside that range may be further off."], "values": {"sites": {"Au1": {"isomer_shift_mm_per_s": null, "quadrupole_splitting_mm_per_s": -2.12, "Vzz_1e21_V_per_m2": -18.0, "asymmetry": 0.83, "Vzz_axis": "along b"}, "Au2": {"isomer_shift_mm_per_s": null, "quadrupole_splitting_mm_per_s": 2.17, "Vzz_1e21_V_per_m2": 20.5, "asymmetry": 0.04, "Vzz_axis": "at 73° to its shortest bond (to Au)"}, "Au3": {"isomer_shift_mm_per_s": null, "quadrupole_splitting_mm_per_s": -1.88, "Vzz_1e21_V_per_m2": -16.5, "asymmetry": 0.69, "Vzz_axis": "towards a neighbouring Au"}}}, "structure": {"cell": {"a": 4.528, "b": 10.098, "c": 13.288}, "sites": [["Sr", "2a", 0, 0, 0], ["Sr", "4i", 0, 0, 0.3058], ["Pd", "4h", 0, 0.1792, 0.5], ["Au", "2d", 0.5, 0, 0.5], ["Au", "8l", 0, 0.2779, 0.1213], ["Au", "8l", 0, 0.3649, 0.3359]], "relaxed_in": "r²SCAN", "starting_structure": "a calculated one from the Alexandria database"}, "ground_state": {"method": "r²SCAN", "program": "dft", "energy_above_hull_meV_per_atom": 32, "magnetic_order": "none"}, "notes_on_the_results": {"notes": ["The parameters are for atoms at rest. Velocities are for the γ ray of 77.3 keV. The splitting has the sign of eQVzz, for the ground level's tabulated quadrupole moment Q of +547 mb (Stone, IAEA, INDC(NDS)-0833, 2021). A site's number counts its element's sites in the structure's order.", "At Au1 the isomer shift comes out as +1.99 mm/s.", "At Au2 the isomer shift comes out as +3.12 mm/s.", "At Au3 the isomer shift comes out as +3.51 mm/s.", "By Löwdin's projections in the DFT code, Au1's d orbitals hold 9.72 electrons, and dxy + dx²−y² − (dxz + dyz)/2 − dz² is +0.03, with z along the axis of Vzz; Au2's d orbitals hold 9.74 electrons, and dxy + dx²−y² − (dxz + dyz)/2 − dz² is −0.02, with z along the axis of Vzz; Au3's d orbitals hold 9.74 electrons, and dxy + dx²−y² − (dxz + dyz)/2 − dz² is +0.01, with z along the axis of Vzz. These counts move charge from anions to cations, so they compare only between sites with like neighbours, and to about 0.03 electron. A positive imbalance makes Vzz more positive, but uneven p orbitals, which aren't counted, often outweigh it.", "The isomer shift is against a source in Pt, from the density at the nucleus by a straight line that is fitted to the measured shifts of 12 sites. It misses those by nearly a fifth of their range, so the shift isn't given as a value."]}, "run_times": {"this_property": ["r²SCAN single point with electric field gradients (14 atoms, 675 k-points): 2.4 min on 4 vCPUs (Intel Xeon).", "r²SCAN single point with electric field gradients on a coarser k-mesh as a check (14 atoms, 288 k-points): 74 s on 4 vCPUs (Intel Xeon).", "r²SCAN single point (14 atoms, 288 k-points): 19 s on 16 vCPUs (AMD EPYC).", "Together these used 20 vCPU-minutes."]}}